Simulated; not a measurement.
{"material": "A free film of wurtzite (P6₃mc) ZnO with (11-20) faces, 10 layers of cations thick, at its crystal's own lattice, bare", "series": ["A free film of a compound in the phase wurtzite (P6₃mc) with (11-20) faces, 10 layers of cations thick, at its crystal's own lattice, bare. What changes is the compound.", "A free film of ZnO, about 1.5 nm thick, at its crystal's own lattice, bare. What changes is the phase and its face.", "A free film of wurtzite (P6₃mc) ZnO with (11-20) faces, at its crystal's own lattice, bare. What changes is the thickness.", "A free film of wurtzite (P6₃mc) ZnO with (11-20) faces, 10 layers of cations thick, bare. What changes is the strain.", "A free film of wurtzite (P6₃mc) ZnO with (11-20) faces, 10 layers of cations thick, at its crystal's own lattice, with both faces ended alike. What changes is the ending."], "method": "Plane-wave PAW DFT in VASP 6.6.1, with static nuclei and a 600 eV cutoff, on a neutral periodic film of Zn20O20 with 14 Å of vacuum and a dipole correction. It was cut from the crystal's r²SCAN+rVV10 structure (indexed on a cell of 3.231, 3.231 and 5.200 Å at 90.0°, 90.0° and 120.0°), with a face of 5.200 × 5.596 Å at 90.0°. Energies are on a 2×3 k-mesh that is shifted off Γ. Levels are on a 4×4 one with Γ, which can miss a band's edge, and so are HSE06's energies, as differences from r²SCAN+rVV10's. One-shot HSE06 is HSE06's energy and levels on r²SCAN+rVV10's orbitals, without self-consistency. There is no vibrational energy, substrate or electrode. The learned potential PET-MAD, with an electrostatic term of ours, relaxed 159 arrangements of a face on 1 cut between the layers of cations, with the inside held, and then 14 whole films. With its steps, r²SCAN+rVV10 relaxed 1 structure. No larger cell was searched, and no other phase unless the film fell into it. Every atom was free, with no symmetry. The other functionals' values are single points on that structure and on its crystal's. By our own marks, a film keeps its phase if at most a twentieth of its middle layers' bonds break, as few are new, and as vectors they lie within 0.28 Å of the crystal's on average. A bond that moves by over 1.2 Å counts as broken.", "known_errors": ["r²SCAN+rVV10's bare surface energies, as means over Wulff shapes, against 17 measured on oxides, nearly all by calorimetry on powders: 28% off on average (our mark is 25%), and 7 are too large in size; the changes between them are 79% off (mark 50%), and 37 of 49 go the right way. This missed our marks. The measurements disagree too: monoclinic ZrO2 has 3.45 J/m² by its heat of solution (Radha et al., 2009), and 1.93 by that of adsorbing water (Drazin and Castro, 2015).", "r²SCAN+rVV10's shifts of the outer atoms, against 18 from diffraction on TiO2, Al2O3, MgO and ZnO: 64% off on average (our mark is 40%), and 12 are too large in size; 16 of 18 have the right sign. This missed our marks.", "The crystals' ionisation energies in HSE06, one-shot or self-consistent, against 9 from photoemission on oxides and GaN: 7% off on average (our mark is 10%), and 3 are too large in size; the changes between them are 71% off (mark 50%), and 24 of 27 go the right way. This missed our marks.", "A search with twice the effort, from another seed, found a lower form, by over 0.02 J/m², in 0 of 40 bare films that keep their phase. The largest gain was 0.00 J/m², or 0% of their mean surface energy.", "The records give the forms so found, but a film with no such start may have missed as much.", "In PBEsol, Quantum ESPRESSO's energies for each area differ from VASP's by 1.1% on average, in 82 of our bare films.", "On average over the 27 of our bare ZnO films that had both, one-shot HSE06 differs from self-consistent HSE06 by 0.4% in the energy for each area, +0.32 eV (+5.0%) in the ionisation energy and +0.09 eV (+3.4%) in the gap."], "thickness_at_the_crystal's_density_nm": 1.62, "r²SCAN+rVV10_phase": "Of the 48 bonds that its middle has as cut, it has broken 0, and it has made 0 new. As vectors they lie 0.02 Å from the crystal's. The coordination there is 4.0. So it keeps its phase.", "energies": {"about": "The film's energy over that of its crystal, for the area of its two faces, so it's their mean.", "surface_energy_J_per_m2": {"r²SCAN+rVV10": 1.35, "r²SCAN": 1.165, "PBEsol": 1.047, "LDA": 1.219, "one-shot HSE06": 1.04, "spread_as_percent_of_the_main_value": 23}, "the_compound's_usual_phase": "wurtzite (P6₃mc)", "the_film's_energy_over_that_phase's_crystal_meV_per_cation": {"r²SCAN+rVV10": 245.1, "r²SCAN": 211.6, "PBEsol": 190.1, "LDA": 221.4, "one-shot HSE06": 188.8}}, "r²SCAN+rVV10_stress": {"about": "The film's stress beyond its crystal's, as the mean of its two faces. It's positive where a face would shrink, and x is along the cell's first axis.", "surface_stress_N_per_m": {"xx": -0.79, "yy": -0.22, "xy": 0.0}}, "r²SCAN+rVV10_polarisation": {"cations'_mean_shift_against_the_anions_along_x_y_and_the_normal_A": {"in_the_crystal": [0.624, 0.0, 0.0], "in_the_film's_middle": [0.624, 0.0, 0.0]}, "about_that_shift": "The film's is the crystal's, plus the mean change in each middle cation's offset from the centre of the 5 anions that are its nearest in the unstrained crystal.", "that_shift_in_the_middle_along_the_crystal's_as_percent_of_it": 100}, "levels_eV": {"the_top's_vacuum_over_the_bottom's": {"r²SCAN+rVV10": 0.0, "r²SCAN": 0.0, "PBEsol": 0.0, "LDA": 0.0}, "about_the_edges": "Against the vacuum beside each face. The film's own edges are its last filled and first empty levels, wherever in the film they lie. The crystal's edges are those of the bulk, placed by the mean potential at the middle layers' cations, so they leave out surface states and confinement.", "the_film's_own_edges": {"r²SCAN+rVV10": {"top": {"ionisation_energy": 6.25, "electron_affinity": 4.81}, "bottom": {"ionisation_energy": 6.25, "electron_affinity": 4.81}, "gap": 1.45}, "one-shot HSE06": {"top": {"ionisation_energy": 7.31, "electron_affinity": 4.53}, "bottom": {"ionisation_energy": 7.31, "electron_affinity": 4.53}, "gap": 2.78}}, "the_crystal's_edges": {"r²SCAN+rVV10": {"top": {"ionisation_energy": 6.25, "electron_affinity": 5.06}, "bottom": {"ionisation_energy": 6.25, "electron_affinity": 5.06}, "gap": 1.19}, "one-shot HSE06": {"top": {"ionisation_energy": 7.31, "electron_affinity": 4.73}, "bottom": {"ionisation_energy": 7.31, "electron_affinity": 4.73}, "gap": 2.58}}}, "r²SCAN+rVV10_structure": {"about": "Coordinations are Hoppe's effective ones, with their weighted bond lengths. An anion's charge is Bader's, with its hydrogens'. A face's anions are those down to 1.2 Å under its outer layer of cations.", "space_group_within_0.05_A": "Pca2_1", "its_cut_leaves_two_like_faces": true, "the_crystal": {"coordination": 4.0, "bond_A": 1.969, "bader_charge_e": 1.27, "anions": ["2 O on 4 cations at 1.97 Å, -1.27 e"]}, "layers_of_cations_from_the_top": {"coordination": [3.0, 4.0, 4.0, 4.0, 4.0, 4.0, 4.0, 4.0, 4.0, 3.0], "bond_A": [1.89, 1.967, 1.972, 1.97, 1.969, 1.969, 1.97, 1.972, 1.966, 1.89], "bader_charge_e": [1.22, 1.26, 1.26, 1.27, 1.27, 1.27, 1.27, 1.26, 1.26, 1.22]}, "spacings_between_them_A": [1.338, 1.689, 1.585, 1.633, 1.603, 1.633, 1.585, 1.689, 1.338], "their_changes_from_the_crystal's_percent": [-17.2, 4.6, -1.9, 1.1, -0.8, 1.1, -1.9, 4.6, -17.2], "each_face's_anions_and_any_foreign_ones_inside": {"top": ["2 O on 3 cations at 1.89 Å, -1.21 e"], "bottom": ["2 O on 3 cations at 1.89 Å, -1.21 e"]}, "cell_A": [[5.2, 0.0, 0.0], [0.0, 5.596, 0.0], [0.0, 0.0, 28.6]], "fractional_positions": {"O": "0.3826 0.8235 0.7548; 0.8826 0.1724 0.7548; 0.3836 0.3269 0.6978; 0.8837 0.6693 0.6978; 0.3854 0.8286 0.6419; 0.8853 0.1683 0.6418; 0.8847 0.6660 0.5846; 0.3846 0.3311 0.5846; 0.3849 0.8313 0.5284; 0.8849 0.1660 0.5284; 0.8847 0.6661 0.4716; 0.3847 0.3313 0.4716; 0.3842 0.8312 0.4154; 0.8842 0.1663 0.4154; 0.8847 0.6686 0.3582; 0.3848 0.3289 0.3581; 0.8831 0.1697 0.3022; 0.3831 0.8275 0.3022; 0.8821 0.6728 0.2452; 0.3821 0.3241 0.2452", "Zn": "0.0310 0.8699 0.7464; 0.5310 0.1258 0.7463; 0.0044 0.3381 0.6996; 0.5044 0.6581 0.6996; 0.0053 0.8344 0.6405; 0.5053 0.1627 0.6405; 0.5046 0.6647 0.5851; 0.0047 0.3324 0.5851; 0.0051 0.8326 0.5280; 0.5051 0.1647 0.5280; 0.5049 0.6647 0.4720; 0.0049 0.3327 0.4720; 0.0042 0.8327 0.4149; 0.5042 0.1649 0.4149; 0.5046 0.6629 0.3595; 0.0047 0.3347 0.3595; 0.5038 0.1586 0.3004; 0.0038 0.8385 0.3004; 0.5305 0.6266 0.2536; 0.0304 0.3703 0.2536"}}, "run_times": ["a crystal's r²SCAN+rVV10 relaxation in VASP, with steps from PET-MAD (4 atoms): 283 s on 8 vCPUs (AMD EPYC).", "a search of the faces with the learned potential PET-MAD, 2 runs (40 atoms): 157 to 261 s each on 16 vCPUs (AMD EPYC, Intel Xeon).", "a film's r²SCAN+rVV10 relaxation in VASP, with steps from PET-MAD (40 atoms): 1,732 s on 16 vCPUs (AMD EPYC).", "a film's single points in VASP, in r²SCAN+rVV10, r²SCAN, PBEsol and the LDA, with Bader's charges by critic2 (40 atoms): 843 s on 16 vCPUs (Intel Xeon).", "a film's one-shot HSE06 single point in VASP, after one in r²SCAN+rVV10 (40 atoms): 1,879 s on 16 vCPUs (AMD EPYC).", "a crystal's single points in VASP, in r²SCAN+rVV10, r²SCAN, PBEsol and the LDA, with Bader's charges by critic2, 2 runs (4 atoms): 226 to 258 s each on 8 vCPUs (AMD EPYC, Intel Xeon).", "a crystal's one-shot HSE06 single point in VASP, after one in r²SCAN+rVV10, 2 runs (4 atoms): 329 to 370 s each on 8 vCPUs (AMD EPYC, Intel Xeon)."]}